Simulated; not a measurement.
{"step": "cyclo[C(CH2CH3)(SiH2)CHCHCHCH]* → cyclo[C(CH2CH3)(SiH)CHCHCHCH]* + H*", "face": "CsCl-type RuSi(110)", "about": "Part of a network of reactions for the thermal atomic layer deposition of RuSi on itself. The slab was cut from the crystal at rev-vdW-DF2's lattice (a = 2.931 Å), and is 6.3 Å thick, with its lowest 50% of atoms held and Ru and Si outermost. In rev-vdW-DF2 it had the lowest surface energy of 8 endings of 5 low-index faces that aren't polar, each in its smallest cell, at chemical potentials midway between those of the film's equilibria with its two neighbouring solids. In rev-vdW-DF2's tests of this slab with Cl, CO and an adatom, a finer k-mesh than the energies' moved an energy of adsorption by up to 0.03 eV (1.5%), a wider cell (where the site was the same) by 0.02 eV (1.1%), and more held layers by 0.04 eV (2.2%), where the percentages are of those energies' mean size. The film is taken to be this form of the crystal, though it may grow in another, or be amorphous.", "method": "Plane-wave PAW DFT in our DFT code. rev-vdW-DF2 made the structures and vibrations, from starts that learned potentials proposed, and r²SCAN+rVV10, optB88-vdW and RPBE are single points on those structures. optB88-vdW is close kin to rev-vdW-DF2, so their agreement shows little, and RPBE has no dispersion, so it binds large fragments too weakly. A star marks what is adsorbed. Each fragment is alone in its cell on a clean face, where a film that grows is crowded and rough. Energies are electronic, with no zero-point energy unless they say so. The slab is Ru32Si32, with its lowest 32 atoms held, in a cell of 0.97 nm² by 25 Å, with a dipole correction. Its k-mesh is 2×2 shifted for structures and 3×3 for energies, which are extrapolated from a Gaussian smearing of 0.2 eV. Each energy had a search for lower electronic states. rev-vdW-DF2's also tested for a magnet, and the other methods have spin only where it found one. Wavenumbers are with the slab held still, so by the reduced mass the stretch of a bond to one of its atoms is too low, by up to about half where that atom is much the lighter. Reactants and products are each at their lowest found, and apart, from runs that aren't among those timed here. Atoms count as bonded within 1.22 times the sum of their covalent radii plus 0.1 Å, and hollows of different stacking aren't told apart.", "search": "The learned potential PET-MAD began 18 scans and 40 guesses with the bonds half made, and refined the lowest, which it also tried at 24 other places. Another learned potential climbed from 32 copies of the lowest tops. DFT tried 2 of the lowest paths, and a lower one may exist. Moves between sites and conformers are taken to be faster than the step. One calculator jumped between all these structures, which is the likely cause of any warning on its trajectory's energy.", "known_errors": ["Against 15 barriers of small molecules on Ru, Rh, Ir and NiAl, derived from measurements (three are those of functionals that match molecular beams, one of them RPBE), the mean absolute error was 0.41 eV (46% of the mean size) in rev-vdW-DF2, 0.50 (55%) in r²SCAN+rVV10, 0.35 (39%) in optB88-vdW and 0.16 (18%) in RPBE. On average rev-vdW-DF2 put the 7 from the gas 0.56 eV (77%) too low, the 5 splittings on the surface 0.29 eV (31%) too low and the 3 recombinations 0.28 eV (22%) too high. In rev-vdW-DF2, 29 differences between them of over 0.2 eV (0.87 on average) were 58% off, and 86% had the right sign. So rev-vdW-DF2 missed our pass mark (0.2 eV and 25%, with differences under 50% off and 85% right in sign). RPBE met it. Trends between faces are barely tested. No measured case had a halogen, a precursor or a large ligand, or was on Mo or a silicide.", "A random 162 steps were searched again on PET-MAD alone, about three times as hard and from another seed. In rev-vdW-DF2 its top was over 0.1 eV lower (about 14% of a typical barrier) in 24, and that much higher in 11. Only 10 of the lower ones were converged saddles that lead to the products, and those were at most 0.5 eV lower.", "As a test of the program alone, VASP made r²SCAN+rVV10 single points on the same structures for 1099 steps of smaller fragments without spin. Its barriers differed from our DFT code's by a mean 0.004 eV (0.6% of their mean size), and by at most 0.03."], "outcome": "The top is a saddle that was converged on DFT's forces, with a negative curvature along its mode. DFT relaxations from its two sides gave the structures before and after it. Those could stop at 0.05 eV/Å, so either may be a shelf and no true minimum.", "top_above_the_reactants_eV": {"rev-vdW-DF2": 0.51, "r²SCAN+rVV10": 0.6, "optB88-vdW": 0.55, "RPBE": 0.55, "range": "0.09 eV, 16% of their mean size (0.09 eV without RPBE)"}, "reaction_energy_eV": {"rev-vdW-DF2": 0.18, "r²SCAN+rVV10": 0.2, "optB88-vdW": 0.2, "RPBE": 0.2, "range": "0.02 eV, 10% of their mean size (0.02 eV without RPBE)", "signs": "agree"}, "rates": {"about": "By transition-state theory, at kT/h over the highest in free energy of the top and the two sides, with no tunnelling, diffusion or count of equivalent paths. Where two fragments meet, a constant is per site, and is to be multiplied by both coverages. The adsorbate's atoms vibrate harmonically on a rigid slab, with imaginary modes and those under 50 cm⁻¹ raised to that, which understates the entropy of what is loosely bound.", "°C": [200, 300, 400], "forward": {"rev-vdW-DF2_zero_point_change_to_the_top_eV": -0.09, "rev-vdW-DF2_prefactor_over_the_top_at_300_°C_per_s": "1.9e+13", "log10_rate_constant_per_s": {"rev-vdW-DF2": [8.7, 9.6, 10.2], "r²SCAN+rVV10": [7.8, 8.8, 9.5], "optB88-vdW": [8.4, 9.3, 10.0], "RPBE": [8.3, 9.2, 9.9], "range": [0.9, 0.8, 0.7], "range_without_RPBE": [0.9, 0.8, 0.7]}}, "backward": {"rev-vdW-DF2_zero_point_change_to_the_top_eV": -0.05, "rev-vdW-DF2_prefactor_over_the_top_at_300_°C_per_s": "8.1e+12", "log10_rate_constant_per_s": {"rev-vdW-DF2": [9.8, 10.4, 10.8], "r²SCAN+rVV10": [9.1, 9.8, 10.3], "optB88-vdW": [9.7, 10.3, 10.7], "RPBE": [9.6, 10.2, 10.6], "range": [0.7, 0.6, 0.5], "range_without_RPBE": [0.7, 0.6, 0.5]}}}, "in_rev-vdW-DF2": {"apart": {"cyclo[C(CH2CH3)(SiH2)CHCHCHCH]*": "Si to 2 Ru and 1 Si; H to 1 Ru; C to 1 Ru (×4)", "cyclo[C(CH2CH3)(SiH)CHCHCHCH]*": "Si to 2 Ru and 1 Si; C to 1 Ru (×4)", "H*": "H to 1 Ru"}, "along_the_path": {"before": {"eV_against_the_top_on_the_structures_mesh": -0.51, "parting_Si9–H10_Å": 1.72, "bonded": "Si to 2 Ru and 1 Si; H to 1 Ru; C to 1 Ru (×4)"}, "top": {"eV_against_the_top_on_the_structures_mesh": 0.0, "parting_Si9–H10_Å": 3.4, "bonded": "Si to 2 Ru and 1 Si; H to 1 Ru; C to 1 Ru (×4)"}, "after": {"eV_against_the_top_on_the_structures_mesh": -0.33, "parting_Si9–H10_Å": 4.49, "bonded": "Si to 2 Ru and 1 Si; H to 1 Ru; C to 1 Ru (×4)"}}, "at_the_top": {"bonds_to_the_slab_Å": {"Si9–Ru(s)": [2.44, 2.46], "Si9–Si(s)": [2.57], "H10–Ru(s)": [1.71], "C12–Ru(s)": [2.32], "C14–Ru(s)": [2.26], "C16–Ru(s)": [2.27], "C18–Ru(s)": [2.34]}, "own_bonds_Å": {"C1–C5": 1.53, "C5–C8": 1.57, "C8–Si9": 1.99, "Si9–H11": 1.5, "C8–C12": 1.53, "C12–C14": 1.42, "C14–C16": 1.49, "C8–C18": 1.53, "C16–C18": 1.42}, "bader_charge_e": -0.14, "bader_charges_e": {"C1": 0.03, "C5": 0.05, "C8": -0.56, "Si9": 1.47, "C12": -0.12, "C14": -0.13, "C16": -0.13, "C18": -0.12}, "work_function_eV": {"clean": 5.14, "with_it": 4.21}, "d_band_centre_of_the_bonded_atoms_when_clean_eV": -1.33, "largest_move_of_a_slab_atom_Å": 0.22, "wavenumbers_cm-1": "489i 80 90 132 149 163 177 200 258 269 284 337 350 370 405 438 459 559 597 735 746 758 781 803 807 860 893 909 924 960 978 1015 1036 1053 1083 1111 1216 1257 1290 1295 1320 1363 1367 1427 1446 1451 1497 2064 2903 2945 2945 3010 3015 3068 3081 3091 3101", "structure_Å": "C1 0.00 0.00 4.77; H2 -0.23 -0.03 5.84; H3 -0.64 0.78 4.32; H4 1.05 0.32 4.67; C5 -0.23 -1.37 4.14; H6 -1.24 -1.74 4.41; H7 0.49 -2.09 4.56; C8 -0.11 -1.42 2.58; Si9 -1.65 -0.41 1.84; H10 -0.26 2.63 1.23; H11 -2.39 0.07 3.06; C12 -0.05 -2.91 2.21; H13 -0.83 -3.57 2.59; C14 1.31 -3.32 2.13; H15 1.68 -4.28 2.49; C16 2.16 -2.10 2.14; H17 3.19 -2.12 2.49; C18 1.31 -0.97 2.21; H19 1.67 0.00 2.57; Si(s) -0.35 -1.23 -0.22; Ru(s) -1.23 1.12 -0.03; Ru(s) -2.89 -1.24 -0.09; Ru(s) 0.40 3.50 -0.09; Ru(s) 0.48 -3.56 0.04; Ru(s) 2.12 -1.24 0.04"}}, "run_times": ["a search for a fragment's poses with the learned potential PET-MAD (83 atoms): 415 s on 16 vCPUs (AMD EPYC).", "a search for a step's saddles with the learned potential PET-MAD (83 atoms): 1,122 s on 16 vCPUs (AMD EPYC).", "rev-vdW-DF2 search for a saddle and its ends in our DFT code, with the learned potential PET-MAD choosing the steps (83 atoms): 498 s on 16 vCPUs (Intel Xeon).", "rev-vdW-DF2 relaxation of a slab in our DFT code (64 atoms): 22 s on 16 vCPUs (AMD EPYC).", "rev-vdW-DF2 single point on a slab in our DFT code, with a search for lower electronic states, 3 runs (64 to 83 atoms): 13 to 720 s each on 16 vCPUs (AMD EPYC, Intel Xeon).", "r²SCAN+rVV10 single point on a slab in our DFT code, with a search for lower electronic states, 2 runs (64 to 83 atoms): 79 to 110 s each on 16 vCPUs (AMD EPYC).", "optB88-vdW single point on a slab in our DFT code, with a search for lower electronic states, 2 runs (64 to 83 atoms): 22 to 31 s each on 16 vCPUs (AMD EPYC).", "RPBE single point on a slab in our DFT code, with a search for lower electronic states, 2 runs (64 to 83 atoms): 19 to 43 s each on 16 vCPUs (AMD EPYC).", "searches for saddles and their ends with a learned potential, and not DFT (83 atoms): 7 s on one shared H100.", "rev-vdW-DF2 force constants of an adsorbate by finite differences in our DFT code, 4 runs (83 atoms): 303 to 403 s each on 16 vCPUs (AMD EPYC)."]}